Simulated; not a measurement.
{"formula": "YbCoH3", "space_group": "Pm-3m", "property": "effective masses", "method": {"name": "r²SCAN without spin–orbit coupling or phonons, as the bare bands' conductivity masses, averaged over each edge's carriers at 300 K", "program": "The DFT code and BoltzTraP2 26.3.1", "known_error": "We have no test on magnets or on bands as narrow as its holes', whose masses depend strongly on the functional, and whose real carriers often hop as small polarons."}, "notes": ["The distance to the next band is the least at one k-point, among the states within 0.1 eV of the edge.", "The moments are held in their order, which a real crystal may have lost at 300 K. Another order, even of nearly the same energy, can halve or double a heavy mass.", "Values are capped at 50 mₑ. A heavier mass is only rough, and the interpolation's noise can make it far too light.", "r²SCAN puts ytterbium's filled 4f states too high, so the holes here may be theirs where a real crystal's aren't.", "The remaining notes are on the crystal's structure and ground state.", "r²SCAN binds trivalent Yb too weakly, by about 0.6 eV for each Yb atom beyond its usual error, and divalent YbCl₂ by 0.4, in our tests against measurement.", "r²SCAN puts ytterbium's filled 4f states too high, so the real gap may be much wider than r²SCAN's.", "The ground state's two gaps alone don't show whether spin–orbit coupling has inverted the bands.", "With spin–orbit coupling a gap in r²SCAN is usually too narrow, unless the bands are inverted, so it needn't be nearer the real one than the gap without.", "r²SCAN can choose the wrong magnetic order, or give one to a crystal that really has none.", "r²SCAN puts the magnetic metals Cr, Fe and Co too low in energy beside many of their compounds, so this crystal's energy above the hull may be too high."], "caution": "Some of these results are doubtful; see the notes after them.", "values": {"electron_mass_mₑ": 2.3, "electron_density_of_states_mass_mₑ": 5.2, "effective_density_of_conduction_states_at_300_K_per_cm3": 3e+20, "distance_to_the_next_conduction_band_of_its_spin_eV": 0.82, "hole_mass_mₑ": 46, "hole_density_of_states_mass_mₑ": "over 50", "distance_to_the_next_valence_band_of_its_spin_eV": 0.0}, "structure": {"cell": {"a": 3.506}, "sites": [["Yb", "1a", 0, 0, 0], ["Co", "1b", 0.5, 0.5, 0.5], ["H", "3c", 0, 0.5, 0.5]], "relaxed_in": "r²SCAN", "starting_structure": "a guess, made by putting other elements into a known structure and scaling its cell"}, "ground_state": {"method": "r²SCAN", "program": "dft", "energy_above_hull_meV_per_atom": 2, "magnetic_order": "antiferromagnetic"}, "notes_on_the_results": {"notes": ["Spin–orbit coupling, which is left out, takes much of r²SCAN's gap, so the real masses may be far from these, and even several times lighter.", "Holes: 46.3 mₑ in all directions. Their density-of-states mass, with all bands and valleys, is 70 mₑ. At the edge's own wavevector, the next band of its spin lies 0.03 eV lower. Among the states within 0.1 eV of the edge, that vertical distance falls to zero.", "The gap of these bands, 0.30 eV, is well under HSE06's, 2.69, but HSE06 can overstate the gaps of such compounds, so either may be the nearer.", "The real crystal may be a metal, without these band edges.", "The magnetic cell is twice as large as the crystal's primitive cell. That folds the bands, so the next band can be the same one, brought from another wavevector."]}, "run_times": {"this_property": ["r²SCAN single point with band energies, 2 runs (10 atoms, 432 k-points, spin-polarised): 14 s (bands at 35 k-points) and 14 s (bands at 39 k-points) on 4 vCPUs (Intel Xeon).", "r²SCAN single point with band energies, 3 runs (10 atoms, 432 k-points, spin-polarised): from 5 s (bands at 128 k-points) to 8 s (bands at 320 k-points) on 16 vCPUs (AMD EPYC), summing to 20 s.", "BoltzTraP2, band interpolation and Boltzmann transport (10 atoms, 30 bands, 166 irreducible k-points): 20 s on 4 vCPUs (AMD EPYC).", "Together these used 8.5 vCPU-minutes."]}}